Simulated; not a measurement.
{"formula": "Pd(IO3)2", "space_group": "Pbca", "property": "an insulator's quasiparticle gap, as photoemission measures it", "method": {"name": "a repeat of G₀W₀, starting from the crystal as relaxed in r²SCAN+rVV10", "program": "VASP 6.6.1", "settings": {"start": "r²SCAN"}, "as_run": ["G₀W₀ was repeated only on a coarser k-mesh and with the smaller bases, with no estimate of the repeat's own error. The corrections for finer meshes and for the largest basis are our DFT code's in both results, and are unchecked."], "by_quantity": ["band gap, least direct gap: G₀W₀ from r²SCAN"], "the_first_calculation_in_general": "One step of many-body perturbation theory corrects a starting functional's band edges for screened exchange and correlation. Excitons, phonons and spin–orbit coupling, which usually lower absorption edges, are left out. Started from r²SCAN it averaged 0.1 eV above 24 simple solids' measured gaps, and started from HSE06 0.3, scattering by 0.2. From r²SCAN, shallow filled d levels left gaps too narrow, by 1.4 eV in CuCl and 0.5 in ZnO, probably partly because our basis is incomplete. Our DFT code calculates the quasiparticle levels. Our own scripts extrapolate them in plane waves and k-points, interpolate the corrections onto the crystal's denser bands, and for heavy atoms may estimate spin–orbit coupling from its effect in r²SCAN."}, "caution": "Some of these results are doubtful; see the notes after them.", "values": {"band_gap_by_G₀W₀_from_r²SCAN_in_eV": 2.78, "least_direct_gap_by_G₀W₀_from_r²SCAN_in_eV": 2.9, "excess_of_the_least_direct_gap_over_the_band_gap_by_G₀W₀_from_r²SCAN_in_eV": 0.12}, "structure": {"cell": {"a": 5.858, "b": 5.947, "c": 14.876}, "sites": [["Pd", "4a", 0, 0, 0], ["I", "8c", 0.0355, 0.076, 0.3482], ["O", "8c", 0.1178, 0.6764, 0.6054], ["O", "8c", 0.1849, -0.0138, 0.4495], ["O", "8c", 0.2429, 0.7216, 0.2853]], "relaxed_in": "r²SCAN+rVV10", "starting_structure": "a measured one from the Crystallography Open Database"}, "notes_on_the_results": {"notes": ["VASP repeated G₀W₀ from r²SCAN on the ground state's structure, with its own PAW files, on 2 k-points. A band edge lies off that mesh, so the two codes are taken to differ there as they do on it. VASP also repeated the runs that extrapolate the basis, up to a cutoff of 165 eV in the screening, on a coarse mesh. The corrections for finer meshes and higher cutoffs are our DFT code's.", "Band gap by G₀W₀: 2.78 eV with VASP's runs in place of those of our DFT code, against 2.79 from our DFT code alone. The least direct gap is 2.90 eV, against 2.91.", "G₀W₀ was repeated only on a coarser k-mesh and with the smaller bases, with no estimate of the repeat's own error. The corrections for finer meshes and for the largest basis are our DFT code's in both results, and are unchecked."]}, "run_times": {"this_calculation": ["VASP, G₀W₀@r²SCAN quasiparticle energies with their ground state, 2 runs (36 atoms, 2 k-points): 24 min (1,392 bands, 100 eV screening cutoff) and 24 min (1,472 bands, 105 eV screening cutoff) on 16 vCPUs (AMD EPYC).", "VASP, G₀W₀@r²SCAN quasiparticle energies with their ground state (36 atoms, 2 k-points, 2,700 bands, 165 eV screening cutoff): 36 min on 60 vCPUs (Intel Xeon).", "Together these used 49 vCPU-hours."]}}